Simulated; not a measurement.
{"formula": "Pd14GaSn", "space_group": "P4/mmm", "property": "Bader charges", "method": {"name": "r²SCAN, with Bader's analysis of the density", "program": "our DFT code", "known_error": "In our tests on over 100 crystals, our DFT code's and VASP's mean charges of an element differed by 0.01 e in the median, and by about 0.3 e at most, in perchlorates, where our DFT code's match a calculation with all the electrons."}, "notes": ["Sites are numbered by element in the order of the structure's list, and are given only where an element's atoms differ by 0.05 e or more.", "A Bader charge is not an oxidation state: in a salt it's usually smaller, and in an alloy it also counts how the atoms share the space.", "Our own script averages the atoms' charges, and gives any maximum of the density on a bond between two like atoms of a non-metal or metalloid to those atoms.", "Electrons between the atoms, as in an electride, count as an atom's unless the density has a maximum there.", "The values leave out spin–orbit coupling."], "values": {"mean_charges_e": {"Pd": -0.12, "Ga": 0.71, "Sn": 0.95}, "charges_of_unlike_sites_e": {"Pd1": -0.04, "Pd2": -0.03, "Pd3": -0.19, "Pd4": -0.05, "Pd5": -0.14}, "mean_basin_volumes_Å3": {"Pd": 15.4, "Ga": 11.9, "Sn": 14.5}}, "structure": {"cell": {"a": 5.632, "c": 7.624}, "sites": [["Pd", "1a", 0, 0, 0], ["Pd", "1c", 0.5, 0.5, 0], ["Pd", "2e", 0, 0.5, 0.5], ["Pd", "2f", 0, 0.5, 0], ["Pd", "8r", 0.2471, 0.2471, 0.2538], ["Ga", "1b", 0, 0, 0.5], ["Sn", "1d", 0.5, 0.5, 0.5]], "relaxed_in": "r²SCAN", "starting_structure": "a calculated one from the Alexandria database"}, "ground_state": {"method": "r²SCAN", "program": "our DFT code", "energy_above_hull_meV_per_atom": 19, "magnetic_order": "none"}, "run_times": {"this_property": ["Our DFT code, r²SCAN single point with Bader charges (16 atoms, 864 k-points): 25 s on 16 vCPUs (AMD EPYC)."]}}